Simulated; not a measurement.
{"material": "amorphous Si₈₆Al₉P₅ oxide", "family": "silicate glasses and oxynitrides", "design": {"base": "Si", "second": "Al", "second_percent": 9, "third": "P", "third_percent": 5, "fourth": null, "fourth_percent": 0, "nitrogen": 0}, "nominal_atomic_percent": {"Al": 3.02, "O": 66.44, "P": 1.68, "Si": 28.86}, "method": "The learned potential PET-MAD-S 1.6 cooled 6 melts of about 99 atoms (starting temperature 4400 to 4500 K) at 98 to 99 K/ps, with its pressure corrected to DFT's, to 45% of their starting temperature, and then to 300 K in a few ps. r²SCAN+rVV10 then relaxed each glass's atoms and volume at 0 K. Springs kept the hot anions from pairing. So fast a quench leaves more disorder than a real glass has, and the composition may really crystallise or unmix. VASP then calculated the cells in r²SCAN+rVV10 at one k-point, without spin. A cell counts as relaxed if no force is over 0.15 eV/Å. A learned potential proposes how the ions follow a strain or a field, and directions in which it slides are pinned. That can leave one cell's modulus a fifth too high. The moduli are Voigt's averages, an upper bound. Neighbours are counted within 1.32 times the cation's usual distance to its three nearest anions, and their means are over the cations. The mean bond length averages each kind of bond's median. The formation energy is from the elements' crystals and molecules, whose runs had their own cutoff and k-meshes, with no correction. The electrons' responses are plain r²SCAN's. The spectrum is of independent electrons on a finer mesh, with the empty bands raised by HSE06's shift. Tauc's line is fitted where α is 30,000 to 200,000 per cm, and no gap is given where it ends well below the cells' lowest transitions. The index is at 633 nm, from ε∞ in a finite field, with that spectrum's dispersion.", "check_against_measurements": {"summary": "Against measurements on dense films and bulk glasses of oxides and oxynitrides, this method's mean error, and its root-mean-square error in a change, were: density 1% low and 5% (45 cases); Young's modulus 18% low and 21% (29 cases); index 1% high and 3% (34 cases); dielectric constant κ 3% low and 37% (76 cases); Tauc gap 13% low and 23% (31 cases, and 1 with no value). Over amorphous materials of all sorts, they were 1% high and 2% for 50 bond lengths, and 1% high and 13% for 53 coordination numbers. No formation energy or thermal conductivity was compared.", "properties": {"density": {"bar": "met", "least_change_taken_as_resolved": "12%"}, "Young's modulus": {"bar": "missed, with an error in a change of 21% (23% among films), against a bar of 11% and 64% for predicting no change", "least_change_taken_as_resolved": "26%"}, "refractive index": {"bar": "missed, with an error in a change of 4.1% among films, against a bar of 3.5% and 19% for predicting no change", "least_change_taken_as_resolved": "7%"}, "dielectric constant κ": {"bar": "missed, with an error in a change of 37% (45% among films), against a bar of 15% and 90% for predicting no change", "least_change_taken_as_resolved": "57%"}, "Tauc gap": {"bar": "missed, with an error in a change of 23%, against a bar of 9% and 39% for predicting no change", "least_change_taken_as_resolved": "26%"}, "mean bond length": {"bar": "missed, with an error in a change of 2.7% among films, against a bar of 2% and 22% for predicting no change", "least_change_taken_as_resolved": "4%"}, "mean coordination number": {"bar": "missed, with an error in a change of 13% (15% among films), against a bar of 10% and 69% for predicting no change", "least_change_taken_as_resolved": "17%"}}}, "density_g_per_cm3": {"mean": 2.251, "standard_error": 0.02, "cells": 6}, "youngs_modulus_gpa": {"mean": 66.539, "standard_error": 3.178, "cells": 6}, "refractive_index": {"mean": 1.477, "standard_error": 0.002, "cells": 4}, "static_dielectric_constant": {"mean": 4.007, "standard_error": 0.041, "cells": 4}, "tauc_gap_ev": {"mean": 7.428, "standard_error": 0.086, "cells": 4}, "mean_coordination": {"mean": 3.995, "standard_error": 0.009, "cells": 6}, "mean_bond_length_angstrom": {"mean": 1.626, "standard_error": 0.002, "cells": 6}, "formation_energy_ev_per_atom": {"mean": -2.943, "standard_error": 0.007, "cells": 6}, "reuss_lower_bound_on_youngs_modulus_gpa": 59.35, "neighbours": {"Al": {"O": {"number": 3.944, "median_distance_angstrom": 1.735}}, "O": {"Al": {"number": 0.179, "median_distance_angstrom": 1.735}, "P": {"number": 0.101, "median_distance_angstrom": 1.544}, "Si": {"number": 1.737, "median_distance_angstrom": 1.62}}, "P": {"O": {"number": 4.0, "median_distance_angstrom": 1.544}}, "Si": {"O": {"number": 4.0, "median_distance_angstrom": 1.62}}}, "spectrum": {"note": "Near and below the gap it includes the defect states that so fast a quench leaves.", "photon_energy_ev": [6.4, 6.9, 7.4, 7.9, 8.4, 8.9, 9.4, 9.9, 10.4], "epsilon_2": [0.002, 0.007, 0.027, 0.069, 0.145, 0.272, 0.428, 0.684, 0.992]}, "notes_on_the_results": {"remarks": ["HSE06's highest filled and lowest empty levels at Γ, which may be a defect's, lie 6.66, 5.90, 6.44, 6.23 eV apart in the cells. It puts the six levels on each side of the gap 1.15 eV further apart, on average, than r²SCAN does.", "Tauc's line is fitted to the cells' mean r²SCAN spectrum of independent electrons, raised by that much, where α is 30,000 to 200,000 cm⁻¹. α first reaches 10,000 cm⁻¹ at 7.70 eV and 100,000 cm⁻¹ at 9.30 eV.", "The cells' own indices are 1.480, 1.476, 1.472, 1.479, and those cells' mean density is 2.276 g/cm³."]}, "run_times": ["melt and quench on the learned potential PET-MAD-S 1.6 (with VASP's single points, to correct its pressure), 6 runs (98 to 101 atoms): 2,520 to 8,027 s each on 4 vCPUs (AMD EPYC, Intel Xeon).", "r²SCAN+rVV10 relaxation in VASP, 6 runs (98 to 101 atoms): 279 to 580 s each on 16 vCPUs (AMD EPYC, Intel Xeon).", "r²SCAN response to a field in VASP, 4 runs (98 to 101 atoms): 1,241 to 2,748 s each on 16 vCPUs (AMD EPYC).", "r²SCAN response to a field in VASP (again, by damped steps, as the Born charges had missed their sum rule), 3 runs (98 to 101 atoms): 1,092 to 2,382 s each on 16 vCPUs (AMD EPYC, Intel Xeon).", "r²SCAN+rVV10 force constants in VASP, 4 runs (98 to 101 atoms): 527 to 631 s each on 16 vCPUs (AMD EPYC, Intel Xeon).", "r²SCAN+rVV10 elastic constants in VASP, 6 runs (98 to 101 atoms): 435 to 1,315 s each on 16 vCPUs (AMD EPYC, Intel Xeon).", "HSE06 levels in VASP, 4 runs (98 to 101 atoms): 152 to 173 s each on 16 vCPUs (AMD EPYC, Intel Xeon).", "r²SCAN optical spectrum in VASP, 4 runs (98 to 101 atoms): 356 to 642 s each on 16 vCPUs (AMD EPYC)."]}